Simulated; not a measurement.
{"formula": "La3SnGe", "space_group": "Fmmm", "property": "magnetic ground state among collinear orders", "method": {"name": "r²SCAN", "program": "dft", "known_error": "On metals with no moment on V to Ni or in an f shell in our tests, it told rightly whether a magnet has a net moment or is an antiferromagnet in 4 of 7, gave moments to 7 of 18 that have no magnetic order, and made weak magnets' moments several times too large. Its competing phases and elements may have used any of our builds. Put on one zero, their energies agreed within 0.13 meV per atom in nine of ten, but about one magnetic run in fifty ended in another state."}, "notes": ["The moments are spins alone, and a site's is that within a sphere whose radius is about 0.4 of its atom's shortest bond.", "A label such as La1 counts that element's sites, in the structure's order.", "The values leave out spin–orbit coupling."], "caution": "Some of these results are doubtful; see the notes after them.", "values": {"magnetic_order": "antiferromagnetic", "kind_of_order_is_decided_in_this_method": true, "net_moment_μB_per_formula_unit": 0.0, "site_moments_μB": {"La1": [0.08, -0.08], "La2": [0.13, -0.13]}, "list_of_orders": [{"order": "the ground state's order", "energy_meV_per_magnetic_atom": -4.9}, {"order": "parallel spins", "energy_meV_per_magnetic_atom": 0}, {"order": "no moments", "energy_meV_per_magnetic_atom": 38}]}, "structure": {"cell": {"a": 7.55, "b": 9.754, "c": 16.432}, "sites": [["La", "8i", 0, 0, 0.1944], ["La", "16m", 0, 0.1935, 0.398], ["Sn", "8g", 0.1947, 0, 0], ["Ge", "8f", 0.25, 0.25, 0.25]], "relaxed_in": "r²SCAN", "starting_structure": "a calculated one from the Alexandria database"}, "ground_state": {"method": "r²SCAN", "program": "dft", "energy_above_hull_meV_per_atom": 105}, "notes_on_the_results": {"notes": ["By their coarse meshes of k-points, the list's energies can be several meV off.", "Spins are opposed in all of the La1–La2 pairs at 3.35 Å and in all of the La2–La2 pairs at 3.35 Å. The spins form alternating (001) layers, 1.5 to 3.4 Å apart. Only some starts reach its moments, and DFT often gives such a metal moments that the real one lacks, so this one's may not be real.", "This is the lowest state found from seven collinear starts. The list's distances and energies, per La, are from rougher runs with fewer k-points, on the structure relaxed from parallel spins. With the full k-points, and relaxed only where that promised a gain, this state lies 4.8 meV per La below parallel spins. Relaxing this order promised next to no gain, so its structure is the one to which the parallel start relaxed."]}}